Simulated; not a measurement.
{"property": "adsorption energy", "adsorbate": "HfBr4", "adsorbate_name": "hafnium tetrabromide", "adsorbate_formula": "Br4Hf", "surface": "bare monoclinic WO₃(001)", "series": ["Adsorption of compounds of Hf on bare monoclinic WO₃(001), changing the ligands", "Adsorption of HfBr4 on bare oxides, changing the oxide"], "definition": "The energy of the slab with one adsorbate, less those of the relaxed clean slab and the free adsorbate, so that a negative one means binding. It has no zero-point, thermal or spin–orbit term.", "method": "Plane-wave PAW DFT, with a dipole correction and Gaussian smearing of 0.01 eV, extrapolated to none. r²SCAN+rVV10 relaxed the slabs at a cutoff of 570 eV with a shifted 2×2 mesh. rev-vdW-DF2, RPBE-D3, HSE06-D3 and ωB97M-V are self-consistent single points on those structures, at 510 eV (570 for ωB97M-V). D3 is the dftd3 library's, with zero damping for RPBE and Becke–Johnson damping for HSE06. The free adsorbate is in a box, at Γ. The DFT code's cutoffs are the middle of a smooth edge, and its single points have its search for lower electronic states. The slab's runs have no spin, and that with the adsorbate was tested for a magnetic state.", "slab": "The slab was cut from the bulk crystal, with 4 layers of octahedra, of which the lowest 2 are held. Half of the outer W keep their upright O. Its back is bare and relaxed. Its cell has 96 O and 32 W, and one adsorbate on one side, which is 0.92 per nm².", "search": "The learned potential PET-MAD with D3 and another learned potential proposed poses from 208 starts and 48 further moves. DFT took a few steps in 10 trials, and went on to relax 4. The search was for the whole molecule, and didn't look for its reactions, whose products may lie much lower. Starts were put in contact, so a barrier may lie between the gas and a structure here.", "known_errors": "Against 25 measured energies of small molecules on bare MgO, TiO₂ and ZnO, r²SCAN+rVV10 passed our check. It missed them by 0.12 eV on average (20% of their mean), always binding too strongly, and changes between like cases by 0.08 eV (23%). The other methods' errors in the energies were 9% in rev-vdW-DF2, 17% in RPBE-D3, 24% in HSE06-D3 and 19% in ωB97M-V. None of those adsorbates had Br or Hf, so this case counts as unchecked. In 76 adsorptions of molecules on silicon and, less often, its oxide and nitride, mostly weak ones, the mean differences from our values corrected to CCSD(T) were 8% (0.05 eV) for r²SCAN+rVV10, 10% for rev-vdW-DF2, 12% for ωB97M-V, 15% for RPBE-D3 and 17% for HSE06-D3. In 70 random cases, two searches that were at least as thorough as this one differed by over 0.05 eV in five (by up to 1.2 eV, or about 50%), and in a sixth only one of them found a minimum with the molecule whole. So a lower structure is missed in a few per cent or more. In 25 cases, 1.3 to 2 times the area moved the energy by 0.02 eV on average (1%), and 0.19 at most. In 27 cases on nine crystalline faces, a slab half as thick again moved it by 0.01 eV on average (1%) and 0.08 at most, but on rutile TiO₂(110) the thickness moved it by up to 0.3 eV (12%).", "notes": ["The crystal's relaxed lattice is up to 2.5% from the measured one (Acta Cryst. B 25, 1420), and the slab's W planes lie 3 to 4% further apart than in that relaxed crystal."], "adsorption_energy_eV": {"r²SCAN+rVV10": -1.67, "rev-vdW-DF2": -1.32, "RPBE-D3": -1.04, "HSE06-D3": -1.71, "ωB97M-V": -1.64}, "agreement": "The 5 functionals agree on the sign. They span 0.67 eV, or 40% of r²SCAN+rVV10's value.", "log10_of_the_desorption_rate_per_s": {"about": "Only an estimate, which takes the binding energy for the barrier. Its prefactor of 1e16 per second is assumed, and could be off by two or three powers of ten. Each 0.1 eV of error in the energy is about another, and r²SCAN+rVV10 mostly binds too strongly, so the true rate is probably higher, and may lie outside the range. A reaction may come first.", "150 °C": {"r²SCAN+rVV10": -4, "range_over_the_functionals": [-4, 4]}, "300 °C": {"r²SCAN+rVV10": 1, "range_over_the_functionals": [1, 7]}}, "in_r²SCAN+rVV10": {"geometry": {"about": "A bond here is a distance within 0.4 Å of the sum of two covalent radii, or 0.3 Å with H.", "binding": "Its Hf is bonded to 1 O of the surface; 2 of its Br are each bonded to 1 W of the surface.", "bonds_to_the_surface": {"adsorbate Hf (which had bonds to 4 Br) to surface O (which had bonds to 1 W)": {"ang": [2.12], "bond_index_ICOBI": [0.49]}, "adsorbate Br (which had bonds to 1 Hf) to surface W (which had bonds to 5 O)": {"ang": [3.01, 3.03], "bond_index_ICOBI": [0.2, 0.19]}}, "height_of_its_lowest_Br_over_the_outermost_O_ang": 0.65, "its_most_changed_bonds_free_and_adsorbed_ang": {"Br–Hf": [[2.446, 2.582], [2.446, 2.573], [2.446, 2.473], [2.446, 2.446]]}, "largest_move_in_the_slab_but_for_H_ang": {"O": 0.25}, "shortest_distance_to_its_periodic_images_ang": 5.73}, "parts_of_the_energy_eV": {"straining_the_slab": 0.52, "straining_the_adsorbate": 0.64, "between_its_periodic_images_without_the_slab": -0.01, "joining_the_two_in_those_shapes": -2.82}, "rVV10's_term_within_the_whole_eV": -0.61, "bader_charges_e": {"net_on_the_adsorbate's_atoms": 0.14, "at_its_closest_bonds_before_and_after": {"adsorbate Hf (which had bonds to 4 Br)": [2.22, 2.35], "surface O (which had bonds to 1 W)": [-0.8, -1.05], "adsorbate Br (which had bonds to 1 Hf)": [-0.56, -0.56], "surface W (which had bonds to 5 O)": [3.13, 3.12]}}, "dipole_of_the_free_adsorbate_debye": 0.0, "shift_of_the_vacuum_level_on_adsorption_eV": 0.33, "vibrations": {"about": "Harmonic and unscaled. The slab is fixed but for atoms bonded to the adsorbate (unless 6.5 or more times as heavy as their partner), so some modes are partly the slab's. The zero-point change is with all of it fixed. The adsorbed list has only modes with over 12% of their kinetic energy on the adsorbate, so it may lack the Hf–O stretching against the surface, in which mostly the slab's lighter atom moves. Modes against the surface are rough, and those under 100 cm⁻¹ aren't listed.", "free_per_cm": [277, 275, 275, 234], "adsorbed_per_cm": [266, 264, 263, 248, 210, 189, 118, 106], "change_of_zero_point_energy_on_adsorption_eV": 0.02}, "other_relaxed_structures": [{"binding": "Its Hf is bonded to 2 O of the surface; 2 of its Br are each bonded to 1 W of the surface.", "closest_bonds": ["adsorbate Hf (which had bonds to 4 Br) to surface O (which had bonds to 1 W), 2.28 Å", "adsorbate Hf (which had bonds to 4 Br) to surface O (which had bonds to 1 W), 2.34 Å"], "energy_from_the_same_zero_eV": -1.61}], "structure": {"about": "In Å, from the slab's nearest atom, with z along the outward normal.", "cell_ang": [[10.416, 0.0, 0.0], [-0.042, 10.416, 0.0], [0.0, 0.0, 37.0]], "adsorbate": ["Hf 0.06 -1.30 1.67", "Br 0.14 -3.14 3.33", "Br -0.01 0.64 3.17", "Br 2.43 -1.78 0.77", "Br -2.26 -1.96 0.78"], "nearest_atoms_of_the_slab": ["O 0.00 0.00 0.00", "W 2.62 -2.18 -2.21", "W -2.70 -2.01 -2.22", "O 1.08 -3.18 -1.73", "O -4.07 -3.21 -1.55", "O -3.81 -0.61 -1.71", "O 3.69 -3.57 -1.67", "O 4.00 -0.94 -2.00", "O -1.55 -3.54 -2.04", "O 1.43 -0.62 -2.17", "O -1.22 -0.92 -2.22", "O -0.30 -4.61 0.14", "O 4.91 0.47 0.19", "W 0.05 0.50 -1.69"]}}, "orbital_levels_from_the_vacuum_eV": {"about": "A thin slab's edges differ from a thick crystal's, and may be those of either face. An empty level within 1.2 eV of the vacuum is left out.", "r²SCAN+rVV10": {"clean_slab_over_the_whole_zone": {"highest_filled": -8.24, "lowest_empty": -6.9}, "free_adsorbate": {"highest_filled": -7.93, "lowest_empty": -2.91}, "clean_slab_on_the_mesh": {"highest_filled": -8.37, "lowest_empty": -6.31}, "with_the_adsorbate_on_the_mesh": {"highest_filled": -7.8, "lowest_empty": -6.64, "shares_of_those_on_the_adsorbate": [0.97, 0.0]}}, "HSE06": {"clean_slab_over_the_whole_zone": {"highest_filled": -8.99, "lowest_empty": -6.78}, "free_adsorbate": {"highest_filled": -8.45, "lowest_empty": -2.64}, "clean_slab_on_the_mesh": {"highest_filled": -9.12, "lowest_empty": -6.17}, "with_the_adsorbate_on_the_mesh": {"highest_filled": -8.31, "lowest_empty": -6.53, "shares_of_those_on_the_adsorbate": [0.98, 0.0]}}}, "runs_below": "They are those on the slab with its adsorbate, and any that ran out of memory. The references' had like inputs, and are left out with their warnings. The first steps were stopped after six on purpose, which the DFT code can call a failure.", "run_times": ["relaxations with a learned potential, and not DFT (133 atoms): 90 s on one shared H100.", "search for poses with the learned potential PET-MAD-S 1.6.0 and D3 (133 atoms): 1,448 s on 16 vCPUs (AMD EPYC).", "r²SCAN+rVV10 first steps from several poses in the DFT code, 3 runs (133 atoms): 585 to 1,038 s each on 8 vCPUs (AMD EPYC).", "r²SCAN+rVV10 relaxation, 4 runs (133 atoms): 177 to 483 s each on 8 vCPUs (AMD EPYC).", "r²SCAN+rVV10 forces at displaced structures, for vibrations, in the DFT code (133 atoms): 8,050 s on 8 vCPUs (Intel Xeon).", "r²SCAN+rVV10 single point, 2 runs (133 atoms): 691 to 1,002 s each on 16 vCPUs (Intel Xeon).", "rev-vdW-DF2 and RPBE single points (133 atoms): 159 s on 8 vCPUs (AMD EPYC).", "HSE06 single point (133 atoms): 2,412 s on 16 vCPUs (Intel Xeon).", "run in the DFT code that needed more memory: 2,193 s on 16 vCPUs (AMD EPYC).", "ωB97M-V single point (133 atoms): 2,142 s on 32 vCPUs (AMD EPYC)."]}